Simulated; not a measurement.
{"formula": "Mn3Pd12Si", "space_group": "P4/mmm", "property": "electric field gradients and quadrupole couplings", "method": {"name": "r²SCAN", "program": "dft", "known_error": "In our tests on 74 crystals, none a known magnet or with a U, 83 quadrupole couplings lay typically 10% from the measured ones, but small ones can be far off, and in four salts with nearly degenerate d orbitals Fe's Mössbauer splittings were mostly 1.6 to 3 times too large."}, "notes": ["The gradients are those of the magnetic state, whose order, uneven filling of the orbitals or slight distortion can give a site a gradient or an asymmetry that the structure's symmetry forbids. An NQR line leaves out the hyperfine field of that order, which would split it.", "The remaining notes are on the crystal's structure and ground state.", "r²SCAN can give a metal moments that are too large, or that the real one lacks, and can choose the wrong order."], "caution": "Some of these results are doubtful; see the notes after them.", "structure": {"cell": {"a": 3.905, "c": 15.399}, "sites": [["Mn", "1a", 0, 0, 0], ["Mn", "2g", 0, 0, 0.2525], ["Pd", "1c", 0.5, 0.5, 0], ["Pd", "1d", 0.5, 0.5, 0.5], ["Pd", "2h", 0.5, 0.5, 0.2536], ["Pd", "4i", 0, 0.5, 0.1264], ["Pd", "4i", 0, 0.5, 0.3813], ["Si", "1b", 0, 0, 0.5]], "relaxed_in": "r²SCAN", "starting_structure": "a guess, made by putting other elements into a known structure and scaling its cell"}, "values": {"sites": null}, "ground_state": {"method": "r²SCAN", "program": "dft", "energy_above_hull_meV_per_atom": 61, "magnetic_order": "ferromagnetic", "kind_of_order_is_decided_in_this_method": false}, "notes_on_the_results": {"notes": ["The gradients are for atoms at rest. Vzz is the tensor's principal value of largest size, in 10²¹ V/m², and η its asymmetry. C_Q is the size of eQVzz/h, for ⁵⁵Mn, which has spin 5/2 and Q = +330 mb (Stone, IAEA, INDC(NDS)-0833, 2021). A site's number counts its element's sites in the structure's order. None is given as a value, since a gradient at Mn didn't settle.", "The gradient at Mn1 didn't settle, since its Vzz of about +0.06 changes by 0.04 on a coarser mesh of k-points.", "At Mn2, Vzz = +0.26 along c and η = 0, so ⁵⁵Mn has C_Q = 2.08 MHz and its highest NQR line at 0.625 MHz.", "By Löwdin's projections, Mn2's d orbitals hold 5.42 electrons, and dxy + dx²−y² − (dxz + dyz)/2 − dz² is 0.00, with z along the axis of Vzz. These counts move charge from anions to cations, so they compare only between sites with like neighbours, and to about 0.03 electron. A positive imbalance makes Vzz more positive, but uneven p orbitals, which aren't counted, often outweigh it.", "Vzz at other sites: Pd1 −1.32, Pd2 −4.83, Pd3 −2.27, Pd4 −1.91, Pd5 −5.13, Si −0.52.", "At another element's site that isn't called unsure, a coarser mesh of k-points may change the gradient by up to a quarter, or by 0.04 × 10²¹ V/m² where it is small.", "The remaining notes are on the crystal's structure and ground state.", "The magnetic order is undecided, since the lowest states are too close to rank with confidence."]}, "run_times": {"this_property": ["r²SCAN single point with electric field gradients, 2 runs (16 atoms, spin-polarised): 42 s (768 k-points) and 43 s (392 k-points) on 16 vCPUs (AMD EPYC).", "r²SCAN single point (16 atoms, 1,152 k-points, spin-polarised): 2.5 min on 16 vCPUs (Intel Xeon).", "Together these used 63 vCPU-minutes."]}}